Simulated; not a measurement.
{"step": "SiH3* → SiH2* + H*", "face": "Ru(10-11)", "about": "Part of a network of reactions for the thermal atomic layer deposition of Ru on itself. The slab was cut from the crystal at rev-vdW-DF2's lattice (a = 2.711, c = 4.276 Å), and is 6.5 Å thick, with its lowest 50% of atoms held. In rev-vdW-DF2 its surface energy is 10% above that of the lowest face that was tried, (0001). In rev-vdW-DF2's tests of this slab with Cl, CO and an adatom, a finer k-mesh than the energies' moved an energy of adsorption by up to 0.02 eV (1.0%), a wider cell (where the site was the same) by 0.008 eV (0.4%), and more held layers by 0.09 eV (4.8%), where the percentages are of those energies' mean size.", "method": "Plane-wave PAW DFT in our DFT code. rev-vdW-DF2 made the structures and vibrations, from starts that learned potentials proposed, and r²SCAN+rVV10, optB88-vdW and RPBE are single points on those structures. optB88-vdW is close kin to rev-vdW-DF2, so their agreement shows little, and RPBE has no dispersion, so it binds large fragments too weakly. A star marks what is adsorbed. Each fragment is alone in its cell on a clean face, where a film that grows is crowded and rough. Energies are electronic, with no zero-point energy unless they say so. The slab is Ru56, with its lowest 28 atoms held, in a cell of 0.93 nm² by 22.5 Å, with a dipole correction. Its k-mesh is 2×2 shifted for structures and 3×3 for energies, which are extrapolated from a Gaussian smearing of 0.2 eV. Each energy had a search for lower electronic states. rev-vdW-DF2's also tested for a magnet, and the other methods have spin only where it found one. Wavenumbers are with the slab held still, so by the reduced mass the stretch of a bond to one of its atoms is too low, by up to about half where that atom is much the lighter. Reactants and products are each at their lowest found, and apart, from runs that aren't among those timed here. Atoms count as bonded within 1.22 times the sum of their covalent radii plus 0.1 Å, and hollows of different stacking aren't told apart.", "search": "The learned potential PET-MAD began 18 scans and 40 guesses with the bonds half made, and refined the lowest, which it also tried at 24 other places. Another learned potential climbed from 32 copies of the lowest tops. DFT tried 2 of the lowest paths, and a lower one may exist. Moves between sites and conformers are taken to be faster than the step. One calculator jumped between all these structures, which is the likely cause of any warning on its trajectory's energy.", "known_errors": ["Against 15 barriers of small molecules on Ru, Rh, Ir and NiAl, derived from measurements (three are those of functionals that match molecular beams, one of them RPBE), the mean absolute error was 0.41 eV (46% of the mean size) in rev-vdW-DF2, 0.50 (55%) in r²SCAN+rVV10, 0.35 (39%) in optB88-vdW and 0.16 (18%) in RPBE. On average rev-vdW-DF2 put the 7 from the gas 0.56 eV (77%) too low, the 5 splittings on the surface 0.29 eV (31%) too low and the 3 recombinations 0.28 eV (22%) too high. In rev-vdW-DF2, 29 differences between them of over 0.2 eV (0.87 on average) were 58% off, and 86% had the right sign. So rev-vdW-DF2 missed our pass mark (0.2 eV and 25%, with differences under 50% off and 85% right in sign). RPBE met it. Trends between faces are barely tested. No measured case had a halogen, a precursor or a large ligand, or was on Mo or a silicide.", "A random 162 steps were searched again on PET-MAD alone, about three times as hard and from another seed. In rev-vdW-DF2 its top was over 0.1 eV lower (about 14% of a typical barrier) in 24, and that much higher in 11. Only 10 of the lower ones were converged saddles that lead to the products, and those were at most 0.5 eV lower.", "As a test of the program alone, VASP made r²SCAN+rVV10 single points on the same structures for 1099 steps of smaller fragments without spin. Its barriers differed from our DFT code's by a mean 0.004 eV (0.6% of their mean size), and by at most 0.03."], "outcome": "The top is a saddle that was converged on DFT's forces, with a negative curvature along its mode. DFT relaxations from its two sides gave the structures before and after it. Those could stop at 0.05 eV/Å, so either may be a shelf and no true minimum.", "top_above_the_reactants_eV": {"rev-vdW-DF2": 0.05, "r²SCAN+rVV10": 0.06, "optB88-vdW": 0.06, "RPBE": 0.06, "range": "0.01 eV, of values near zero (0.01 eV without RPBE)"}, "reaction_energy_eV": {"rev-vdW-DF2": -0.28, "r²SCAN+rVV10": -0.32, "optB88-vdW": -0.24, "RPBE": -0.23, "range": "0.09 eV, 34% of their mean size (0.08 eV without RPBE)", "signs": "agree"}, "rates": {"about": "By transition-state theory, at kT/h over the highest in free energy of the top and the two sides, with no tunnelling, diffusion or count of equivalent paths. Where two fragments meet, a constant is per site, and is to be multiplied by both coverages. The adsorbate's atoms vibrate harmonically on a rigid slab, with imaginary modes and those under 50 cm⁻¹ raised to that, which understates the entropy of what is loosely bound.", "°C": [200, 300, 400], "forward": "In every method its free energy only falls, so it's at the theory's ceiling of kT/h, about 1e13 per s.", "backward": {"rev-vdW-DF2_zero_point_change_to_the_top_eV": -0.03, "rev-vdW-DF2_prefactor_over_the_top_at_300_°C_per_s": "1.8e+13", "log10_rate_constant_per_s": {"rev-vdW-DF2": [9.7, 10.4, 10.9], "r²SCAN+rVV10": [9.3, 10.1, 10.6], "optB88-vdW": [10.2, 10.8, 11.2], "RPBE": [10.3, 10.9, 11.3], "range": [1.0, 0.8, 0.7], "range_without_RPBE": [0.9, 0.7, 0.6]}}}, "in_rev-vdW-DF2": {"apart": {"SiH3*": "Si to 3 Ru; H to 1 Ru (×2)", "H*": "H to 3 Ru", "SiH2*": "Si to 3 Ru; H to 1 Ru"}, "along_the_path": {"before": {"eV_against_the_top_on_the_structures_mesh": -0.06, "parting_Si1–H4_Å": 1.76, "bonded": "Si to 3 Ru; H to 1 Ru (×2)"}, "top": {"eV_against_the_top_on_the_structures_mesh": 0.0, "parting_Si1–H4_Å": 2.25, "bonded": "Si to 3 Ru; H to 1 Ru (×2)"}, "after": {"eV_against_the_top_on_the_structures_mesh": -0.19, "parting_Si1–H4_Å": 3.1, "bonded": "Si to 3 Ru; H to 1 Ru; H to 2 Ru"}}, "at_the_top": {"bonds_to_the_slab_Å": {"Si1–Ru(s)": [2.34, 2.36, 2.4], "H3–Ru(s)": [1.72], "H4–Ru(s)": [1.66]}, "own_bonds_Å": {"Si1–H2": 1.49, "Si1–H3": 1.79}, "bader_charge_e": 0.23, "bader_charges_e": {"Si1": 1.4, "H2": -0.62, "H3": -0.38, "H4": -0.18}, "work_function_eV": {"clean": 5.2, "with_it": 5.01}, "d_band_centre_of_the_bonded_atoms_when_clean_eV": -1.38, "largest_move_of_a_slab_atom_Å": 0.14, "wavenumbers_cm-1": "360i 170 184 222 349 381 517 589 846 1638 1807 2147", "structure_Å": "Si1 0.00 0.00 1.70; H2 -0.23 0.07 3.17; H3 0.97 -1.50 1.80; H4 1.18 1.92 1.66; Ru(s) -1.28 -0.04 -0.28; Ru(s) 1.01 1.38 0.10; Ru(s) 1.01 -1.47 0.09"}}, "run_times": ["a search for a fragment's poses with the learned potential PET-MAD (60 atoms): 217 s on 16 vCPUs (Intel Xeon).", "a search for a step's saddles with the learned potential PET-MAD (60 atoms): 1,596 s on 16 vCPUs (Intel Xeon).", "rev-vdW-DF2 search for a saddle and its ends in our DFT code, with the learned potential PET-MAD choosing the steps (60 atoms): 1,572 s on 16 vCPUs (Intel Xeon).", "rev-vdW-DF2 relaxation of a slab in our DFT code (56 atoms): 27 s on 16 vCPUs (AMD EPYC).", "rev-vdW-DF2 single point on a slab in our DFT code, with a search for lower electronic states, 3 runs (56 to 60 atoms): 19 to 643 s each on 16 vCPUs (AMD EPYC, Intel Xeon).", "r²SCAN+rVV10 single point on a slab in our DFT code, with a search for lower electronic states, 2 runs (56 to 60 atoms): 128 to 134 s each on 16 vCPUs (AMD EPYC).", "optB88-vdW single point on a slab in our DFT code, with a search for lower electronic states, 2 runs (56 to 60 atoms): 45 to 150 s each on 16 vCPUs (AMD EPYC, Intel Xeon).", "RPBE single point on a slab in our DFT code, with a search for lower electronic states, 2 runs (56 to 60 atoms): 65 to 78 s each on 16 vCPUs (Intel Xeon).", "searches for saddles and their ends with a learned potential, and not DFT (60 atoms): 9 s on one shared H100.", "rev-vdW-DF2 force constants of an adsorbate by finite differences in our DFT code (60 atoms): 292 s on 16 vCPUs (AMD EPYC)."]}